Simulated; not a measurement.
{"formula": "Ag7Au3Al", "space_group": "P3m1", "property": "optical response and colour of a metal", "method": {"name": "r²SCAN", "program": "dft", "known_error": "In our tests on 21 metals, its reflectance near 633 nm missed the measured one by 4 percentage points in the median, but by 19 to 28 in copper, TiN and AuAl₂, and in an earlier test by 38 in VN."}, "notes": ["The spectrum is that of independent particles, without local fields or spin–orbit coupling. The free electrons' damping isn't calculated, but taken as 0.1 eV. The transitions between bands are smeared by 0.1 eV, and their lifetimes, which would smooth peaks and dips, are left out.", "A reflectance is a flat surface's at normal incidence, and the colour is that of its mirror reflection in daylight. They and ε are means over polarisations. The film is free-standing and has that mean ε, and the sunlight is AM1.5G. The sphere is far smaller than the wavelength, and a value for a range is a mean over photon energy.", "r²SCAN puts the filled d bands of Ag and Au too high, so any transitions from them begin too low, in a true metal by some tenths of an eV.", "The lowest plasmon is taken as the first energy at which ε₁ rises through zero with an ε₂ under 2, or under 5 if that zero is sharp."], "values": {"unscreened_plasma_energy_of_free_electrons_eV": 5.71, "least_unscreened_plasma_energy_over_polarisations_eV": 5.6, "polarisation_of_plasmon_and_onset": "none, as they are those of the mean ε", "lowest_plasmon_eV": null, "interband_onset_eV": null, "reflectance_percent": {"450 nm": 65, "550 nm": 80, "633 nm": 84, "650 nm": 85}, "permittivity_at_633_nm": {"ε1": -17, "ε2": 7.1}, "interband_ε2": {"0.5 eV": 153, "0.75 eV": 64, "1 eV": 46, "1.25 eV": 25, "1.5 eV": 14, "2 eV": 6.3, "3 eV": 4.1, "5 eV": 4.1}, "plasmonic_quality_−ε1/ε2_at_633_nm": 2.4, "colour_CIELAB": {"L*": 92, "a*": -2, "b*": 13, "C*": 13}, "sunlight_absorbed_by_an_opaque_piece_percent": 20, "daylight_through_a_10_nm_film_percent": 44, "width_of_hyperbolic_range_eV": 0.0, "absorption_of_a_small_sphere_in_water_um2_per_um3": {"400 to 700 nm": 35, "700 to 1350 nm": 1.8}, "mean_interband_ε2_from_800_to_2500_nm": 50}, "structure": {"cell": {"a": 5.74, "c": 6.966}, "sites": [["Ag", "1a", 0, 0, 0], ["Ag", "3d", 0.4993, 0.5007, 0.0081], ["Ag", "3d", 0.8314, 0.1686, 0.3392], ["Au", "3d", 0.1673, 0.8327, 0.6681], ["Al", "1b", "1/3", "2/3", 0.364]], "relaxed_in": "r²SCAN", "starting_structure": "a calculated one from the Alexandria database"}, "ground_state": {"method": "r²SCAN", "program": "dft", "energy_above_hull_meV_per_atom": 98, "magnetic_order": "none"}, "notes_on_the_results": {"notes": ["The free electrons' plasma energy is 5.71 eV (5.6 across c and 5.9 along c). The mean ε₁ first rises through zero at 6.82 eV, but with an ε₂ of 2.8 that is too damped to count as a plasmon. With such a loss a zero counts only if its width is under a fifth of its energy, and this one's width is more than that energy. The mean ε has no plasmon up to 22 eV.", "Up to 8 eV, the mean ε₂ of the transitions between bands has a local peak of 6.0 at 3.6 eV. It is already over 1 at 0.3 eV, the lowest energy that is looked at, so no onset is given.", "Between 0.5 and 5 eV, a small sphere of it in water absorbs with its most prominent peak at 2.91 eV, where its cross-section for each volume is 78 μm² per μm³ and ε is −3.5 + 3.9i for the polarisation that absorbs most. By 5 eV that cross-section has risen further, to 98. The sphere's plasmon needs ε₁ near −3.5 and a small ε₂.", "From 6.75 eV to 7.25 eV, ε₁ is negative for one polarisation and positive for another. But to count as hyperbolic it has to be larger in size than ε₂ in both, and no such range is 0.05 eV wide. Within that stretch it comes nearest at 6.87 eV, where ε is 0.06 + 2.7i across c and −0.06 + 2.8i along c."]}, "run_times": {"this_property": ["r²SCAN single point with independent-particle optics (11 atoms, 448 k-points, 157 bands, k·p interpolation between the k-points): 2.8 min on 4 vCPUs (Intel Xeon)."]}}